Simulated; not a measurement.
{"formula": "CuAlS2", "space_group": "P-4m2", "property": "quasiparticle band gap", "method": {"name": "G₀W₀ from r²SCAN with the DFT code's correction for the incomplete basis, without phonons or spin–orbit coupling, but for the values that name the coupling", "program": "The DFT code, with the basis correction from", "known_error": "In our tests on 40 compounds of Cu, G₀W₀ from r²SCAN with the basis correction and the self-energy's diagonal alone missed 26 measured band gaps by 0.3 eV on average (by 14% in the median) and by 0.8 at worst, and was too wide in 6 and too narrow in 20. It lay from 0.19 eV below to 0.78 eV above the 14 measured optical gaps, which excitons can lower, and differed from them by 7% in the median. Spin–orbit coupling was included in those tests."}, "notes": ["For the gap with spin–orbit coupling, each band edge is moved as the coupling moves it in r²SCAN.", "Excitons absorb light below this gap: by some tens of meV in a covalent semiconductor, by up to several tenths of an eV in an oxide, and by 1 to 4 eV where molecular ions or separate groups, such as NO₂⁻ or VO₄³⁻, hold them."], "values": {"band_gap_eV": 2.98, "gap_type": "direct", "valence_top_at": "Γ", "conduction_bottom_at": "Γ", "least_direct_gap_eV": 2.98, "numerical_error_eV": 0.25, "quasiparticle_weight_at_valence_top": 0.72, "quasiparticle_weight_at_conduction_bottom": 0.8, "gap_between_the_same_states_in_r²SCAN_eV": 1.96, "gap_between_the_same_states_with_bare_exchange_eV": 11.6, "band_gap_with_spin_orbit_eV": 2.95, "least_direct_gap_with_spin_orbit_eV": 2.95}, "measured": ["Measured on CuAlS2 (chalcopyrite, I-42d): band gap 3.5 eV.", "Measured on CuAlS2 (chalcopyrite, I-42d): band gap 3.49 eV (direct).", "Measured on CuAlS2 (I-42d): band gap 3.4 eV.", "Measured on AlCuS2 (I-42d): band gap 3.49 eV (300 K, optical).", "Measured on CuAlS2 (chalcopyrite, I-42d): band gap 3.49 eV.", "Measured on CuAlS2 (I-42d): band gap 3.45 eV."], "structure": {"cell": {"a": 3.709, "c": 5.326}, "sites": [["Cu", "1a", 0, 0, 0], ["Al", "1c", 0.5, 0.5, 0.5], ["S", "2g", 0, 0.5, 0.2529]], "relaxed_in": "r²SCAN", "starting_structure": "a calculated one from the Open Quantum Materials Database"}, "ground_state": {"method": "r²SCAN", "program": "dft", "energy_above_hull_meV_per_atom": 13, "band_gap_eV": 1.96, "magnetic_order": "none"}, "notes_on_the_results": {"notes": ["On 64 k-points, with the screening and the empty bands cut off at 100 eV, G₀W₀'s gap is an unconverged 2.45 eV between the final edge states. Extrapolating the mesh, from 32 and 64 points, changes that by +0.04 eV. The DFT code's own correction for the incomplete basis, taken from two further runs on that finer mesh, one without it and one with it and with the program's own choice of bands and screening cutoff, changes it by +0.49 eV. The numerical error is about ±0.25 eV, mostly from the basis. The basis's share of that error isn't measured for this crystal, but is taken as 40% of the correction, and at least 0.25 eV.", "The compact d levels of Cu converge very slowly with the basis in GW, so where they form a band edge, the gap rests on the DFT code's correction for that basis, and may be off by a few tenths of an eV.", "As is usual, this G₀W₀ takes only the self-energy's diagonal, and linearises the quasiparticle equation. The weights Z are from the runs without the basis correction.", "The DFT code gives the quasiparticle levels and their correction for the basis, and our own scripts extrapolate them in k-points and interpolate them onto a denser mesh of k-points.", "The remaining notes are on the crystal's structure and ground state.", "The crystal lies 13 meV per atom above another structure of this formula, a measured one (COD 9009930) in space group I-42d."]}, "run_times": {"this_property": ["G₀W₀@r²SCAN quasiparticle energies with their ground state, 2 runs (4 atoms, 183 bands, 100 eV screening cutoff): 12 s (32 k-points) and 18 s (64 k-points) on 4 vCPUs (Intel Xeon).", "r²SCAN single point with band energies (4 atoms, 108 k-points, bands at 8 k-points): 6 s on 4 vCPUs (Intel Xeon).", "G₀W₀@r²SCAN quasiparticle energies without the basis correction, with their ground state (4 atoms, 64 k-points, 183 bands, 100 eV screening cutoff): 12 s on 4 vCPUs (Intel Xeon).", "G₀W₀@r²SCAN quasiparticle energies with the basis correction, with their ground state (4 atoms, 64 k-points, 121 bands, 101 eV screening cutoff): 13 s on 4 vCPUs (Intel Xeon).", "r²SCAN+SOC single point with band energies (4 atoms, 108 k-points, with a search for the band edges over many further k-points): 12 s on 4 vCPUs (Intel Xeon).", "Together these used 4.9 vCPU-minutes."]}}